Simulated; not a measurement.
{"title": "GeH₂* → GeH* + H*, bridging neighbouring atoms of two dimers in one row (Ge and Ge) on Ge(001)-2×1", "sort": "decomposition of an adsorbed fragment", "process": "epitaxy on Ge from the vapour, or its doping, pretreatment or contamination", "equation": "GeH₂* → GeH* + H*", "surface": "Ge(001)-2×1: rows of dimers, eight to a cell. It is clean but for the reacting site. The site is neighbouring atoms of two dimers in one row (Ge and Ge), which the group bridges. In the equation, * marks a group on the surface.", "series": [{"series": "decomposition of an adsorbed fragment, as the reaction changes (crystal: Ge; face: (001)-2×1; cover of the other sites: none; bridging neighbouring atoms of two dimers in one row (Ge and Ge))", "what_changes": "the reaction", "here": "GeH₂* → GeH* + H*"}, {"series": "decomposition of an adsorbed fragment, as the crystal changes (reaction: GeH₂* → GeH* + H*; face: (001)-2×1; cover of the other sites: none; site: neighbouring atoms of two dimers in one row, bridged)", "what_changes": "the crystal", "here": "Ge, bridging neighbouring atoms of two dimers in one row (Ge and Ge)"}, {"series": "decomposition of an adsorbed fragment, as the site changes (reaction: GeH₂* → GeH* + H*; crystal: Ge; face: (001)-2×1; cover of the other sites: none)", "what_changes": "the site", "here": "bridging neighbouring atoms of two dimers in one row (Ge and Ge)"}], "method": {"slab": "The slab has 7 atomic layers, and was built at the bulk's r²SCAN+rVV10 lattice constants. Its lowest two layers are held, as is the underside's ending of H. The top's reconstruction and cover were chosen, and weren't tested against others. For this record DFT relaxed all but the 64 held atoms of the slab's 147 (Ge₁₁₃H₃₄), in a periodic cell of 16.00 by 16.00 Å at 90° (2.56 nm²) that is 25 Å high.", "dft": "Plane-wave PAW DFT in our DFT code, with a cutoff of 510 eV (around which the plane waves fade out), the single k-point (0.25, 0.25), Gaussian smearing of 0.02 eV and a dipole correction. Structures were converged on r²SCAN+rVV10's own forces, to 0.03 eV/Å unless a doubt says otherwise, by our optimiser, in which a learned potential only chooses the next point. Each energy is then a single point with a search for lower electronic states, magnetic ones included. The values in HSE06-D3(BJ), rev-vdW-DF2 and RPBE are such single points on r²SCAN+rVV10's structures, and not those methods' own minima or saddles. RPBE has no dispersion term, so can put a state that dispersion binds, as it does a large adsorbed molecule, far too high.", "search": "Paths were searched with the potential PET-MAD (PET-MAD-S 1.6, learned from r²SCAN without spin), with D3(BJ) added. From 4 choices of reacting atoms it relaxed 109 poses with the bonds half made, tried to climb from 15 of them to saddles, and drove the bonds from 10 other starts, and found 11 paths, repeats included. The choices were of these sorts: the group's H moves to a surface Ge atom that is bonded to its site; the group's H moves to a surface Ge atom that is three or more bonds from its site. 4 of the lowest paths were then tried in DFT. The record gives one that runs downhill from the gas if there is one, and otherwise the lowest, preferring those without side reactions. Each saddle has a negative curvature in DFT, and was followed down on both sides. A lower path, or another reaction altogether, may exist.", "zero_point_terms": "They are harmonic, from the vibrations of 8 atoms at and around the reacting bonds, with all the others held. Each is for r²SCAN+rVV10's own states, and needn't suit a method whose value is between others. ", "warnings": "The optimiser's points go through the program's interface for dynamics, which can warn of a trajectory's energy whenever the search jumps to an unrelated structure. A real change of electronic state at a given structure shows against its single point, and is then listed as a doubt."}, "known_errors": ["This sort of step missed our check against measurements. Against a barrier that we estimated from the measured lifetime of SiH₃ on Si(001) and an assumed prefactor, with zero-point terms added and the lowest of our mechanisms, r²SCAN+rVV10 was 0.34 eV too low (36% of its size). On the same structures the error was 0.34 eV (37%) in HSE06-D3(BJ), 0.53 eV (56%) in rev-vdW-DF2, 0.40 eV (43%) in RPBE.", "In 94 random steps of this kind, a second search with two to four times the tries found a path more than 0.1 eV lower, or one with no barrier, in 6, where barriers averaged 1.0 eV. Six slower ones hadn't ended, and neither search can find a mechanism that wasn't among its routes.", "On our structures, mostly of non-metals, VASP's single points repeated 133 of r²SCAN+rVV10's barriers to 0.008 eV on average (1% of their mean size), and 159 reaction energies to 0.012 eV (1%). A finer k-mesh moved such values by under 0.01 eV on average (under 1%), and by 0.17 eV at most.", "Energies are electronic ones, extrapolated to no smearing, with no zero-point, thermal or entropy terms and no spin–orbit coupling. They hold for this slab and coverage, and the slab's size wasn't varied for this case."], "doubts": ["Some of these results are doubtful; see the notes after them."], "reacting_bonds": {"site_and_mechanism": "the group's H moves to a surface Ge atom that is bonded to its site", "bonds_to_form": ["H147–Ge12"], "bonds_to_break": ["Ge145–H147"]}, "outcome": "Two saddles were found on the path.", "values": [{"quantity": "barrier, with further reactions", "definition": "The energy of saddle 1 less that of the surface before the step. It's the path's largest rise from a minimum to a later saddle. The path itself starts 0.14 eV above the latter, and no barrier between those two was calculated. It isn't that of the equation as written, since other bonds have changed too (in saddle 1, Ge15–Ge145 parted).", "eV": {"r²SCAN+rVV10": 0.56, "HSE06-D3(BJ)": 0.54, "rev-vdW-DF2": 0.49, "RPBE": 0.51}, "agreement": "The slab's 3 methods with dispersion span 0.07 eV, or 13% of r²SCAN+rVV10's value.", "zero_point_term_to_add_eV": {"r²SCAN+rVV10": -0.05}}, {"quantity": "reverse barrier, with further reactions", "definition": "The energy of saddle 1 less that of the path's end. It's the largest such rise on the way back from the path's end. It isn't that of the equation as written, since other bonds have changed too (in saddle 1, Ge15–Ge145 parted).", "eV": {"r²SCAN+rVV10": 0.89, "HSE06-D3(BJ)": 0.91, "rev-vdW-DF2": 0.83, "RPBE": 0.74}, "agreement": "The slab's 3 methods with dispersion span 0.08 eV, or 9% of r²SCAN+rVV10's value.", "zero_point_term_to_add_eV": {"r²SCAN+rVV10": -0.02}}, {"quantity": "reaction energy", "definition": "The energy of the path's end less that of the surface before the step. It's negative where the step releases energy. The product is the minimum in which this path ends, and may not be the lowest.", "eV": {"r²SCAN+rVV10": -0.33, "HSE06-D3(BJ)": -0.36, "rev-vdW-DF2": -0.34, "RPBE": -0.23}, "agreement": "The slab's 3 methods with dispersion agree on the sign, and span 0.03 eV, or 9% of r²SCAN+rVV10's value. RPBE, without dispersion, has the same sign as r²SCAN+rVV10.", "zero_point_term_to_add_eV": {"r²SCAN+rVV10": -0.03}}, {"quantity": "reaction energy to the lowest product found", "definition": "The same equation's energy, to the lowest product of a separate search over sites and conformers, which a learned potential proposed and DFT relaxed. No path to that product was calculated. This case's series take this value. Its route or site, before it relaxed: the group's H moves to a surface Ge atom that is bonded to its site. In it Ge12 is bonded to H147, Ge28, Ge24 and Ge11; Ge145 is bonded to H146, Ge11, Ge15 and Ge27; H147 is bonded to Ge12.", "eV": {"r²SCAN+rVV10": -0.6, "HSE06-D3(BJ)": -0.56, "rev-vdW-DF2": -0.52, "RPBE": -0.42}, "agreement": "The slab's 3 methods with dispersion agree on the sign, and span 0.08 eV, or 13% of r²SCAN+rVV10's value. RPBE, without dispersion, has the same sign as r²SCAN+rVV10."}], "notes": ["The search met a form of the surface 0.14 eV below the one that it began from, and energies count from the lower. A state that doesn't share that form may be too high by about as much.", "No rate is given, since the barrier or the vibrations that were calculated don't support one."], "states": {"about": "All of these are r²SCAN+rVV10's, unless a key names another method. An atom's number is its place in the cell, and a bonded neighbour is any atom within about 1.3 times the sum of the covalent radii, which at a saddle can be a mere contact. Energies count from the surface before the step, with any arriving gas far away. An imaginary wavenumber is from DFT's curvature along a direction that the optimiser's model gave, so its size is a lower limit. Stiff vibrations are the harmonic ones above 1300 cm⁻¹, of the atoms around the reacting bonds alone. Bader's charges are left out where their basins were doubtful, and on a slab with covalent bonds between like atoms, where their signs can mislead. Löwdin's are on another scale, and are too positive by the electrons that their orbitals miss, as their mean shows. A slab's gap and edges are those of the whole thin slab at its k-points, surface states and underside included, so they aren't the material's own. Those points omit Γ, so they can overstate even the slab's gap, and serve only to compare states. The dipole is the whole cell's, and is positive where its positive end is on top.", "in_order": [{"state": "the surface before the step", "is": "a minimum", "energy_eV": 0.0, "lengths_Å": {"H147–Ge12": 4.31, "Ge145–H147": 1.54}, "stiff_vibrations_per_cm": [2034, 2065], "bonded_neighbours_Å": {"Ge12": "Ge28 2.51, Ge24 2.53, Ge11 2.58", "Ge145": "H147 1.54, H146 1.54, Ge11 2.52, Ge15 2.53", "H147": "Ge145 1.54"}, "loewdin_charges_e": {"Ge12": -0.1, "Ge145": 0.23, "H147": -0.03, "mean of all atoms": 0.03}, "gap_eV": {"r²SCAN+rVV10": 0.72, "HSE06-D3(BJ)": 1.07}, "band_edges_from_the_vacuum_eV": {"r²SCAN+rVV10": {"highest_filled": -5.09, "lowest_empty": -4.37}, "HSE06-D3(BJ)": {"highest_filled": -5.19, "lowest_empty": -4.12}}, "dipole_e_Å": -0.06}, {"state": "the path's start", "is": "a minimum", "energy_eV": 0.14, "lengths_Å": {"H147–Ge12": 3.13, "Ge145–H147": 1.59}, "other_bonds_since_the_reactants": "Ge12–Ge145 and Ge12–H146 formed, and Ge15–Ge145 and Ge145–H146 parted"}, {"state": "saddle 1", "is": "a saddle", "energy_eV": 0.56, "lengths_Å": {"H147–Ge12": 2.21, "Ge145–H147": 1.62}, "angles_deg": {"Ge145–H147–Ge12": 93}, "imaginary_wavenumber_per_cm": 461, "stiff_vibrations_per_cm": [1720, 1731], "bonded_neighbours_Å": {"Ge12": "Ge28 2.47, Ge24 2.47, Ge11 2.48, Ge145 2.81", "Ge145": "H146 1.62, H147 1.62, Ge11 2.55, Ge12 2.81", "H147": "Ge145 1.62"}, "loewdin_charges_e": {"Ge12": 0.17, "Ge145": 0.07, "H147": -0.04, "mean of all atoms": 0.03}, "gap_eV": {"r²SCAN+rVV10": 0.7, "HSE06-D3(BJ)": 1.04}, "dipole_e_Å": -0.12, "other_bonds_since_the_reactants": "Ge15–Ge145 parted"}, {"state": "intermediate 1", "is": "a minimum", "energy_eV": 0.14, "lengths_Å": {"H147–Ge12": 1.66, "Ge145–H147": 1.9}, "other_bonds_since_the_reactants": "Ge12–Ge145 formed, and Ge15–Ge145 parted"}, {"state": "saddle 2", "is": "a saddle", "energy_eV": 0.51, "lengths_Å": {"H147–Ge12": 1.55, "Ge145–H147": 3.15}, "angles_deg": {"Ge145–H147–Ge12": 81}, "imaginary_wavenumber_per_cm": 78, "stiff_vibrations_per_cm": [1885, 2014], "bonded_neighbours_Å": {"Ge12": "H147 1.55, Ge28 2.45, Ge24 2.50, Ge11 2.62", "Ge145": "H146 1.58, Ge11 2.40", "H147": "Ge12 1.55"}, "loewdin_charges_e": {"Ge12": 0.07, "Ge145": 0.19, "H147": -0.02, "mean of all atoms": 0.03}, "gap_eV": {"r²SCAN+rVV10": 0.76, "HSE06-D3(BJ)": 1.11}, "dipole_e_Å": -0.05, "other_bonds_since_the_reactants": "Ge15–Ge145 parted"}, {"state": "the path's end", "is": "a minimum", "energy_eV": -0.33, "lengths_Å": {"H147–Ge12": 1.54, "Ge145–H147": 4.89}, "stiff_vibrations_per_cm": [2036], "bonded_neighbours_Å": {"Ge12": "H147 1.54, Ge28 2.45, Ge24 2.46, Ge11 2.50", "Ge145": "H146 1.79, Ge11 2.48, Ge27 2.58, Ge15 2.95", "H147": "Ge12 1.54"}, "loewdin_charges_e": {"Ge12": 0.09, "Ge145": 0.17, "H147": -0.02, "mean of all atoms": 0.03}, "gap_eV": {"r²SCAN+rVV10": 0.77, "HSE06-D3(BJ)": 1.12}, "dipole_e_Å": -0.05, "other_bonds_since_the_reactants": "Ge15–H146 and Ge27–Ge145 formed"}]}, "structures": {"about": "Positions in Å of the reacting groups and the atoms that hold them, with the vacuum along +z. The slab is periodic in its plane, so two bonded atoms may be printed a cell apart. The minima and saddles are r²SCAN+rVV10's.", "the path's start": "Ge11 8.73 7.99 15.40; Ge12 11.23 8.00 15.10; Ge15 9.03 12.04 14.96; Ge24 11.89 5.85 14.12; Ge27 8.10 9.97 14.08; Ge28 11.89 10.16 14.12; Ge145 9.85 7.93 17.62; H146 11.53 7.91 16.73; H147 9.93 9.51 17.51", "saddle 1": "Ge11 8.69 8.00 15.37; Ge12 11.15 8.00 15.08; Ge15 9.03 12.05 14.96; Ge24 11.90 5.85 14.13; Ge27 8.09 9.98 14.08; Ge28 11.90 10.16 14.13; Ge145 9.91 8.00 17.61; H146 10.90 6.88 16.97; H147 10.89 9.13 16.97", "saddle 2": "Ge11 8.68 8.03 15.33; Ge12 11.30 8.09 15.26; Ge15 9.03 11.88 15.07; Ge24 11.84 5.92 14.14; Ge27 8.12 9.93 13.90; Ge28 11.90 10.14 14.07; Ge145 9.07 9.49 17.20; H146 9.68 8.62 18.37; H147 11.85 8.09 16.70", "the path's end": "Ge11 8.90 8.09 15.41; Ge12 11.39 8.02 15.28; Ge15 8.97 11.94 15.13; Ge24 11.90 5.91 14.14; Ge27 8.10 10.01 13.83; Ge28 11.95 10.12 14.12; Ge145 7.29 9.79 16.26; H146 8.38 11.17 16.61; H147 11.83 8.04 16.75"}, "notes_on_the_results": {"doubts": ["As relaxed, the path's start differs from the surface as it was built and described: it has gained 1 Ge–H bond and has lost 1 Ge–Ge bond.", "By the path's start, Ge15–Ge145 and Ge145–H146 parted too. The equation doesn't show that, and the energies include it."]}, "run_times": ["relaxations with the learned potential PET-MAD and D3(BJ) (147 atoms): 71 s on 8 vCPUs (AMD EPYC).", "r²SCAN+rVV10 relaxation in our DFT code, with the learned potential PET-MAD choosing the steps, 8 runs (147 to 149 atoms): 107 to 414 s each on 16 vCPUs (AMD EPYC, Intel Xeon).", "r²SCAN+rVV10 single point in our DFT code, with a search for lower electronic states, 11 runs (147 atoms): 186 to 684 s each on 16 vCPUs (AMD EPYC, Intel Xeon).", "search for the step's paths with the learned potential PET-MAD and D3(BJ) (147 atoms): 1,102 s on 16 vCPUs (Intel Xeon).", "r²SCAN+rVV10 search for saddles and their ends in our DFT code, with the learned potential PET-MAD choosing the steps (147 atoms): 27,234 s on 16 vCPUs (AMD EPYC).", "rev-vdW-DF2 single point in our DFT code, with a search for lower electronic states, 2 runs (147 atoms): 161 to 318 s each on 16 vCPUs (AMD EPYC, Intel Xeon).", "RPBE single point in our DFT code, with a search for lower electronic states, 2 runs (147 atoms): 182 to 184 s each on 16 vCPUs (AMD EPYC, Intel Xeon).", "HSE06-D3(BJ) single point in our DFT code, with a search for lower electronic states, 2 runs (147 atoms): 35 to 36 s each on one H100.", "rev-vdW-DF2 single points on 3 structures in our DFT code, with a search for lower electronic states (147 atoms): 1,076 s on 16 vCPUs (AMD EPYC 9755).", "RPBE single points on 3 structures in our DFT code, with a search for lower electronic states (147 atoms): 593 s on 16 vCPUs (Intel Xeon 6975P-C).", "HSE06-D3(BJ) single points on 3 structures in our DFT code, with a search for lower electronic states (147 atoms): 116 s on one H100.", "r²SCAN+rVV10 force constants by finite differences in our DFT code, 4 runs (147 atoms): 1,143 to 2,488 s each on 16 vCPUs (AMD EPYC, Intel Xeon).", "search for the lowest product with the learned potential PET-MAD and D3(BJ) (147 atoms): 352 s on 16 vCPUs (Intel Xeon)."]}